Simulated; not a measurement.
{"formula": "NaMgH3", "space_group": "Pnma", "property": "refractive index and optical absorption", "method": {"name": "r²SCAN by independent particles, moved to HSE06's gap, without excitons, local fields, phonons or spin–orbit coupling", "program": "dft", "known_error": "In our tests on 54 crystals with direct gaps over 1.2 eV, it missed the refractive index measured below the gap by 3% on average, while Abbe numbers were about a quarter too high, and absorption near the edge was often only half the measured."}, "notes": ["The remaining notes are on the crystal's structure and ground state.", "The gap in r²SCAN is typically 20 to 30% too narrow, by our tests."], "structure": {"cell": {"a": 5.415, "b": 7.604, "c": 5.333}, "sites": [["Na", "4c", 0.0317, 0.25, 0.5061], ["Mg", "4a", 0, 0, 0], ["H", "4c", -0.0245, 0.25, 0.08], ["H", "8d", 0.2075, 0.5418, 0.2938]], "relaxed_in": "r²SCAN", "starting_structure": "a measured one from the Crystallography Open Database"}, "values": {"refractive_index_at_long_wavelengths": 1.79, "electronic_permittivity": 3.19, "refractive_index_at_589_nm": 1.84, "birefringence_at_long_wavelengths": 0.001, "birefringence_at_589_nm": 0.001, "abbe_number": 23, "onset_of_direct_absorption_at_1_per_μm_eV": 5.14, "onset_above_band_gap_eV": 0.62, "onset_of_direct_absorption_at_10_per_μm_eV": 5.57, "direct_absorption_at_589_nm_per_μm": 0, "efficiency_of_an_ideal_solar_cell_0.5_μm_thick_by_direct_absorption_percent": 0.0}, "ground_state": {"method": "r²SCAN", "program": "dft", "energy_above_hull_meV_per_atom": 0, "magnetic_order": "none"}, "notes_on_the_results": {"notes": ["Every transition is moved up by 0.39 eV, which makes the least direct gap 4.53 eV, as in HSE06. That is also its band gap.", "The transition across r²SCAN's least direct gap, at Γ, is forbidden or nearly so: its Kane energy 2|p|²/m is under 0.01 eV. The first transition at that point whose mean Kane energy is 1 eV or more lies 1.69 eV higher.", "Direct absorption that is under 1 per μm, but can still matter in a thick piece, begins at the least direct gap of 4.53 eV.", "The polarisations' onsets lie close together: their spread, from where one reaches 1 per μm to where all do, is 0.03 eV.", "Up to 12 eV, the mean ε₂, smoothed, has peaks of 8.5 at 6.6 eV and 9.0 at 7.3 eV.", "The onsets share the error of HSE06's gap. In our tests on crystals other than halides to which it gave 4 to 6 eV, HSE06 missed 14 measured band gaps by 0.4 eV on average, nearly always too narrow, and 28 edges of absorption by as much, either way."]}, "run_times": {"this_property": ["HSE06 single point with band energies (20 atoms, 24 k-points, bands at 3 k-points): 16 s on 16 vCPUs (AMD EPYC).", "r²SCAN single point with independent-particle optics, 2 runs (20 atoms, 90 k-points): 15 s (1 k-point for the optics, 32 empty bands) and 2.0 min (52 empty bands) on 4 vCPUs (AMD EPYC).", "Together these used 13 vCPU-minutes."]}}